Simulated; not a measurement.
{"formula": "MgAu6Zn5", "space_group": "Immm", "property": "Mössbauer parameters", "of": {"nucleus": "197Au"}, "method": {"name": "r²SCAN", "program": "dft", "known_error": "Those of linear gold(I) were 11 to 38% too small, and those of square-planar gold(III) up to 1.9 mm/s off, most of all where the measured one is near zero."}, "notes": ["Spin–orbit coupling is left out, which can move the gradients at and beside Au. In our tests it moved some heavy elements' by next to nothing, and Bi's in Bi₂Se₃ by over half.", "The line was fitted to shifts from −1.47 to +2.45 mm/s, so one outside that range may be further off."], "caution": "Some of these results are doubtful; see the notes after them.", "values": {"sites": {"Au1": {"isomer_shift_mm_per_s": null, "quadrupole_splitting_mm_per_s": 0.28, "Vzz_1e21_V_per_m2": 2.61, "asymmetry": 0.06, "Vzz_axis": "along a"}, "Au2": {"isomer_shift_mm_per_s": null, "quadrupole_splitting_mm_per_s": 0.38}}}, "structure": {"cell": {"a": 4.458, "b": 6.42, "c": 13.33}, "sites": [["Mg", "2a", 0, 0, 0], ["Au", "4h", 0, 0.2396, 0.5], ["Au", "8l", 0, 0.2549, 0.1709], ["Zn", "2d", 0.5, 0, 0.5], ["Zn", "4i", 0, 0, 0.3327], ["Zn", "4j", 0.5, 0, 0.1596]], "relaxed_in": "r²SCAN", "starting_structure": "a calculated one from the Alexandria database"}, "ground_state": {"method": "r²SCAN", "program": "dft", "energy_above_hull_meV_per_atom": 8, "magnetic_order": "none"}, "notes_on_the_results": {"notes": ["The parameters are for atoms at rest. Velocities are for the γ ray of 77.3 keV. The splitting has the sign of eQVzz, for the ground level's tabulated quadrupole moment Q of +547 mb (Stone, IAEA, INDC(NDS)-0833, 2021). A site's number counts its element's sites in the structure's order.", "At Au1 the isomer shift comes out as +2.58 mm/s.", "At Au1, a coarser mesh of k-points changes the quadrupole splitting by 0.07 mm/s.", "At Au2 the isomer shift comes out as +2.13 mm/s.", "At Au2, a coarser mesh of k-points changes the quadrupole splitting by 0.10 mm/s.", "So its gradient, in 10²¹ V/m², isn't given as a value: Vzz = +3.43 at 72° to its shortest bond (to Zn) and η = 0.54.", "By Löwdin's projections in the DFT code, Au1's d orbitals hold 9.80 electrons, and dxy + dx²−y² − (dxz + dyz)/2 − dz² is −0.01, with z along the axis of Vzz; Au2's d orbitals hold 9.79 electrons, and dxy + dx²−y² − (dxz + dyz)/2 − dz² is 0.00, with z along the axis of Vzz. These counts move charge from anions to cations, so they compare only between sites with like neighbours, and to about 0.03 electron. A positive imbalance makes Vzz more positive, but uneven p orbitals, which aren't counted, often outweigh it.", "The isomer shift is against a source in Pt, from the density at the nucleus by a straight line that is fitted to the measured shifts of 12 sites. It misses those by nearly a fifth of their range, so the shift isn't given as a value."]}, "run_times": {"this_property": ["r²SCAN single point with electric field gradients (12 atoms, 960 k-points): 2.0 min on 4 vCPUs (Intel Xeon).", "r²SCAN single point with electric field gradients on a coarser k-mesh as a check (12 atoms, 480 k-points): 49 s on 4 vCPUs (Intel Xeon).", "r²SCAN single point (12 atoms, 480 k-points): 18 s on 16 vCPUs (AMD EPYC).", "Together these used 16 vCPU-minutes."]}}